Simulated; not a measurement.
{"formula": "CaYRh6B4", "space_group": "Pmmm", "property": "plasma frequency and Fermi velocity", "method": {"name": "r²SCAN", "program": "The DFT code and BoltzTraP2 26.3.1", "known_error": "In our tests on 28 metals, its plasma frequencies missed the measured ones by 13% in the median and were mostly too high, most of all in the magnets Fe and FeSn, at 1.7 and 2.6 times the measured."}, "notes": ["BoltzTraP2 interpolated the bands from 572 irreducible k-points. The sums over the Fermi surface are at 300 K, without spin–orbit coupling. The plasma frequency is Drude's, unscreened. All electrons are taken to have one mean free path λ, which isn't calculated. Correlations that make electrons heavier are left out.", "These are the figures of the magnetic order that is given, and can change much with that order."], "caution": "The crystal's structure or ground state is in some doubt; see the notes after the results.", "structure": {"cell": {"a": 2.941, "b": 5.541, "c": 9.598}, "sites": [["Ca", "1a", 0, 0, 0], ["Y", "1g", 0, 0.5, 0.5], ["Rh", "1d", 0.5, 0, 0.5], ["Rh", "1f", 0.5, 0.5, 0], ["Rh", "4v", 0.5, 0.2522, 0.2529], ["B", "2q", 0, 0, 0.3322], ["B", "2r", 0, 0.5, 0.1655]], "relaxed_in": "r²SCAN", "starting_structure": "a calculated one, made by putting other elements into a structure from the Materials Project or the Crystallography Open Database and relaxing it with the learned potential PET-OMat"}, "values": {"plasma_frequency_eV": 3.66, "rms_fermi_velocity_1e5_m_per_s": 4.24, "resistivity_times_mean_free_path_1e-16_ohm_m2": 17.6, "lowest_plasma_frequency_eV": 3.01, "highest_plasma_frequency_eV": 4.46, "resistivity_times_mean_free_path_along_best_axis_1e-16_ohm_m2": 12.2, "resistivity_times_mean_free_path_along_worst_axis_1e-16_ohm_m2": 23.4, "spin_polarisation_of_current_percent": 9}, "ground_state": {"method": "r²SCAN", "program": "dft", "energy_above_hull_meV_per_atom": 16, "magnetic_order": "ferromagnetic", "kind_of_order_is_decided_in_this_method": false}, "notes_on_the_results": {"notes": ["The plasma frequency is 4.46 eV along a, 3.36 along c and 3.01 along b, with a root mean square of 3.66.", "The resistivity times λ is 12.2 × 10⁻¹⁶ Ω m² along a, 21.6 along c and 23.4 along b, with a harmonic mean of 17.6.", "The mean plasma frequency is 2.71 eV for the majority spin and 2.47 eV for the minority spin, which add in squares. In these sums the two spins have 0.20 and 0.17 states per eV and atom, with root-mean-square velocities of 4.26 and 4.22 × 10⁵ m/s. With one relaxation time, the current's spin polarisation is 9%, in favour of the majority spin.", "The remaining notes are on the crystal's structure and ground state.", "The magnetic order is undecided, since no order with opposed spins was tried. DFT often gives a metal weak moments that the real one lacks, so this one's may not be real."]}, "run_times": {"this_property": ["r²SCAN single point with band energies, 6 runs (12 atoms, 560 k-points, spin-polarised): from 21 s (bands at 92 k-points) to 33 s (bands at 320 k-points) on 16 vCPUs (AMD EPYC), summing to 2.5 min.", "BoltzTraP2, band interpolation and Boltzmann transport, 3 runs (12 atoms, 20 bands): from 9 s (92 irreducible k-points) to 11 s (231 irreducible k-points) on 4 vCPUs (AMD EPYC), summing to 29 s.", "Together these used 42 vCPU-minutes."]}}